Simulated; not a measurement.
{"formula": "Ce4Rh4Si3", "space_group": "C2/c", "property": "band gap", "method": {"name": "HSE06, without phonons or spin–orbit coupling", "program": "dft", "known_error": "In our tests HSE06 closed several narrow gaps, of up to 0.3 eV, and an optical one of 0.75 eV. A zero can also be false where the real crystal has a lower symmetry."}, "notes": ["The remaining notes are on the crystal's structure and ground state.", "r²SCAN leaves the 4f electron of trivalent Ce at the Fermi level, which can make an insulator a metal. A partly filled 4f shell has several states in r²SCAN, and a calculation can end in one that is up to 0.1 eV per atom above the lowest.", "r²SCAN can give a metal moments that are too large, or that the real one lacks, and can choose the wrong order."], "caution": "The crystal's structure or ground state is in some doubt; see the notes after the results.", "structure": {"cell": {"a": 20.477, "b": 5.753, "c": 7.945, "beta": 111.32}, "sites": [["Ce", "8f", 0.0652, 0.1453, 0.1698], ["Ce", "8f", 0.1707, 0.387, 0.903], ["Rh", "8f", 0.0621, 0.3628, 0.5213], ["Rh", "8f", 0.2178, 0.145, 0.3208], ["Si", "4e", 0, 0.6337, 0.25], ["Si", "8f", 0.1741, 0.1208, 0.5678]], "relaxed_in": "r²SCAN", "starting_structure": "a calculated one from the Materials Project"}, "values": {"band_gap_eV": 0.0}, "ground_state": {"method": "r²SCAN", "program": "dft", "energy_above_hull_meV_per_atom": 0, "band_gap_eV": 0.0, "magnetic_order": "ferromagnetic", "kind_of_order_is_decided_in_this_method": false}, "notes_on_the_results": {"notes": ["Neither spin has a gap at the Fermi level in HSE06.", "The remaining notes are on the crystal's structure and ground state.", "The magnetic order is undecided, since the lowest states are too close to rank with confidence."]}, "run_times": {"this_property": ["HSE06 single point with band energies, 2 runs (22 atoms, 50 k-points, bands at 14 k-points, spin-polarised): 1.7 to 2.0 h each on 32 vCPUs (AMD EPYC).", "PBEsol+U single point, with its SCF unconverged, 2 runs (22 atoms, 9 k-points, spin-polarised): 12 min each on 4 vCPUs (AMD EPYC).", "PBEsol+U single point (22 atoms, 9 k-points, spin-polarised): 13 min on 16 vCPUs (AMD EPYC).", "PBEsol+U single point (22 atoms, 9 k-points, spin-polarised): 36 s on 4 vCPUs (AMD EPYC).", "PBEsol+U search for the lowest filling of the orbitals (22 atoms, 9 k-points, spin-polarised, light settings): 2.8 min on 4 vCPUs (AMD EPYC).", "Together these used 124 vCPU-hours."]}}